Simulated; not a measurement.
{"formula": "Pb2MnNpO6", "space_group": "P2_1/c", "property": "magnetic ground state among collinear orders", "method": {"name": "r²SCAN+U (U = 1.7 eV on Mn and 1 eV on Np)", "program": "dft", "known_error": "On oxides and halides with a U in our tests, it told rightly whether a magnet has a net moment or is an antiferromagnet in 158 of 184, missed measured ordered moments by 0.3 μB on average, and gave an order to 10 of 11 that really have none."}, "notes": ["The moments are spins alone, and a site's is that within a sphere whose radius is about 0.4 of its atom's shortest bond.", "A label such as O1 counts that element's sites, in the structure's order.", "The values with spin–orbit coupling rest on a further run, with no atom moved and the spins started along c. All the others leave it out. A small change in an actinide's spin doesn't show that the coupling matters little.", "The moments on neptunium are the spins alone, without the orbital moment, which opposes the spin and is usually as large or larger. The real moments on neptunium, and their order, may be quite different, or they may vanish.", "In our tests on oxides, the gap in r²SCAN with a U missed measured ones by 0.5 eV on average, and was about as often too wide as too narrow."], "caution": "Some of these results are doubtful; see the notes after them.", "structure": {"cell": {"a": 5.823, "b": 5.87, "c": 10.168, "beta": 124.97}, "sites": [["Pb", "4e", 0.248, 0.0302, 0.7466], ["Mn", "2a", 0, 0, 0], ["Np", "2d", 0.5, 0, 0.5], ["O", "4e", 0.1795, 0.2038, 0.4687], ["O", "4e", 0.2596, 0.7158, 0.4631], ["O", "4e", 0.3247, 0.0193, 0.2523]], "relaxed_in": "r²SCAN+U (U = 1.7 eV on Mn and 1 eV on Np)", "starting_structure": "a calculated one from the Alexandria database"}, "values": {"magnetic_order": "ferromagnetic", "kind_of_order_is_decided_in_this_method": true, "net_moment_μB_per_formula_unit": 6.0, "magnetisation_T": 0.49, "site_moments_μB": {"Mn": 4.1, "Np": 1.37, "O1": -0.06, "O2": -0.06, "O3": -0.05}, "with_spin_orbit": {"sizes_of_spin_moments_μB": {"Mn": 4.11, "Np": 1.26}, "net_spin_moment_μB_per_formula_unit": 5.93}, "without_it_on_the_same_k_points": {"sizes_of_spin_moments_μB": {"Mn": 4.1, "Np": 1.37}, "net_spin_moment_μB_per_formula_unit": 6.0}, "list_of_orders": [{"order": "parallel spins", "energy_meV_per_magnetic_atom": 0}, {"order": "spins opposed in none of the Mn–Np pairs at 4.13 Å, half at 4.17 Å and none of the Mn–Mn pairs at 5.82 Å", "energy_meV_per_magnetic_atom": 21}, {"order": "spins opposed in 1/4 of the Mn–Np pairs at 4.13 Å, 1/4 at 4.17 Å and none of the Mn–Mn pairs at 5.82 Å", "energy_meV_per_magnetic_atom": 34}, {"order": "Mn opposed to Np (spins opposed in all of the Mn–Np pairs at 4.13 Å, all at 4.17 Å and none of the Mn–Mn pairs at 5.82 Å) (0.7 μB on Np)", "energy_meV_per_magnetic_atom": 123}]}, "ground_state": {"method": "r²SCAN+U", "program": "dft", "energy_above_hull_meV_per_atom": 73}, "notes_on_the_results": {"notes": ["By their coarse meshes of k-points, the list's energies can be several meV off.", "The pairs that O bridges at over 140° are Mn–O–Np at 4.13 Å (155 to 156°) and 4.17 Å (156°).", "This is the lowest state found from 16 collinear starts. The list's distances and energies, per Mn or Np atom, are from rougher runs with fewer k-points, on the structure relaxed from parallel spins. With the two compared states relaxed and with the full k-points, the best other state of short period (spins opposed in none of the Mn–Np pairs at 4.13 Å, all at 4.17 Å and none of Mn–Mn at 5.82 Å) lies 33 meV per Mn or Np atom higher. An order that turns over less often, as with two layers up and two down, or unevenly, as with one spin in four, lies closer to parallel spins, at +18.5 meV per Mn or Np atom with the full k-points, but isn't counted as the best other state. The list leaves out further states, from +38 up.", "The electrons with a U may settle in several states, and this is the lowest that a search found in this cell."]}}